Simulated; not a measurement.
{"formula": "Cs2RuCl4F2", "space_group": "I4/mmm", "property": "band gap", "method": {"name": "HSE06, without phonons or spin–orbit coupling", "program": "dft", "known_error": "In our one test on a magnet of a 4d or 5d metal HSE06's gap was about 2 eV wider than the measured one, and in 44 magnetic insulators of 3d metals it missed by 0.7 eV on average."}, "notes": ["Whether the gap is direct is judged in the zone of the magnetic cell, which is twice as large as the crystal's primitive cell and folds its bands.", "The remaining notes are on the crystal's structure and ground state.", "r²SCAN+rVV10 can choose the wrong magnetic order, or give one to a crystal that really has none."], "caution": "The crystal's structure or ground state is in some doubt; see the notes after the results.", "values": {"band_gap_eV": 2.35, "gap_type": "direct", "least_direct_gap_eV": 2.35}, "structure": {"cell": {"a": 6.977, "c": 10.029}, "sites": [["Cs", "4d", 0, 0.5, 0.25], ["Ru", "2a", 0, 0, 0], ["Cl", "8h", 0.2383, 0.2383, 0], ["F", "4e", 0, 0, 0.1889]], "relaxed_in": "r²SCAN+rVV10", "starting_structure": "a calculated one, made by putting other elements into a structure from the Materials Project or the Crystallography Open Database and relaxing it with the learned potential PET-OMat"}, "ground_state": {"method": "r²SCAN+rVV10", "program": "dft", "energy_above_hull_meV_per_atom": 14, "band_gap_eV": 0.85, "magnetic_order": "antiferromagnetic", "kind_of_order_is_decided_in_this_method": false}, "notes_on_the_results": {"notes": ["The remaining notes are on the crystal's structure and ground state.", "The magnetic order is undecided, since the lowest states are too close to rank with confidence.", "The gap depends on the order: in r²SCAN+rVV10 and on the same k-points, another state, with a net moment of 2.0 μB per formula unit, has a gap that is 0.16 eV narrower.", "The ground state leaves out spin–orbit coupling, which is strong on Ru, and can change or remove the moments, and with them the order and any gap."]}, "run_times": {"this_property": ["HSE06 single point with band energies (18 atoms, 3×3×3 k-mesh, bands at 5 k-points, spin-polarised): 51 s on 16 vCPUs (Intel Xeon)."]}}